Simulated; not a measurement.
{"formula": "ScCu2Si2", "space_group": "I4/mmm", "property": "surface energy and work function", "of": {"face": "(1 0 3)", "termination": "Cu, with Si at 0.23 Å beneath it as cut"}, "method": {"name": "r²SCAN on a slab", "program": "dft", "known_error": "In our r²SCAN tests, work functions were 0.2 eV too low on average and up to 0.7 (37 faces of 16 crystals), and five elements' mean surface energies within 21% of measurement; compounds' are untested."}, "notes": ["The surface stress is rough: in our test on one face of a metal, it went from 0.8 to 1.9 N/m with the mesh and the thickness.", "The slab is bare and stoichiometric. A learned potential (PET-OMat) chose its cut and starting positions, from which r²SCAN relaxed it. A reconstruction may have been missed, and no other thickness was tried."], "values": {"surface_energy_J_per_m2": 1.42, "work_function_eV": 4.5, "tensile_surface_stress_averaged_over_directions_N_per_m": 1.2, "outer_atoms_move_out_from_slab_middle_A": {"Cu": -0.29}}, "structure": {"cell": {"a": 3.803, "c": 10.018}, "sites": [["Sc", "2a", 0, 0, 0], ["Cu", "4d", 0, 0.5, 0.25], ["Si", "4e", 0, 0, 0.3864]], "relaxed_in": "r²SCAN", "starting_structure": "a calculated one from the Materials Project", "slab": {"atoms": 30, "thickness_A": 15.1, "surface_cell": {"a": 3.8, "b": 7.83, "gamma": 104.1}}}, "ground_state": {"method": "r²SCAN", "program": "dft", "energy_above_hull_meV_per_atom": 0, "magnetic_order": "none"}, "notes_on_the_results": {"notes": ["The cut breaks 20.8 Sc–Cu (3.14 Å), 13.9 Sc–Si (2.92 Å), 6.9 Cu–Cu (2.69 Å), 6.9 Cu–Si (2.34 Å) and 3.5 Si–Si (2.28 Å) bonds per nm², for the two new faces together."]}, "run_times": {"this_property": ["The learned potential PET-OMat, first guess at the structure, which DFT may not use (5 atoms): 8 s on 4 vCPUs (AMD EPYC).", "The learned potential PET-OMat, screening and relaxations of candidate slabs, 3 runs (at most 112 atoms): from 29 s (1 face) to 2.9 min (12 faces) on 16 vCPUs, summing to 4.0 min.", "r²SCAN relaxation in a fixed cell, 5 runs (cell with vacuum): from 11 s (15 atoms, 100 k-points, 4 steps) to 65 s (40 atoms, 40 k-points, 5 steps) on 16 vCPUs (AMD EPYC), summing to 3.2 min.", "r²SCAN single point, 6 runs: from 27 s (10 atoms, 1,710 k-points) to 57 s (20 atoms, 225 k-points, cell with vacuum) on 16 vCPUs (AMD EPYC), summing to 4.4 min.", "r²SCAN single point, 4 runs: from 31 s (15 atoms, 225 k-points, cell with vacuum) to 90 s (5 atoms, 2,730 k-points) on 4 vCPUs (AMD EPYC), summing to 4.1 min.", "Together these used 3.4 vCPU-hours.", "These runs were for 5 cuts of its faces together."]}}